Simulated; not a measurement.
{"formula": "BaLaCl5", "space_group": "C2/c", "property": "effective masses", "method": {"name": "r²SCAN+rVV10 without spin–orbit coupling or phonons, as the bare bands' conductivity masses, averaged over each edge's carriers at 300 K", "program": "The DFT code and BoltzTraP2 26.3.1"}, "notes": ["A carrier's mass is the harmonic mean over directions.", "The distance to the next band is the least at one k-point, among the states within 0.1 eV of the edge.", "A density-of-states mass gives the effective density of states at 300 K, and can lie under the conductivity mass where a band isn't parabolic.", "Values are capped at 50 mₑ. A heavier mass is only rough, and the interpolation's noise can make it far too light.", "Coordinates of k are in the reciprocal axes of the conventional cell.", "The remaining notes are on the crystal's structure and ground state.", "The gap of a halide in r²SCAN+rVV10 is typically 25 to 35% too narrow, by our tests."], "caution": "Some of these results are doubtful; see the notes after them.", "structure": {"cell": {"a": 5.559, "b": 19.661, "c": 6.95, "beta": 92.97}, "sites": [["Ba", "4e", 0, 0.1747, 0.25], ["La", "4e", 0, 0.4213, 0.25], ["Cl", "4e", 0, 0.8691, 0.25], ["Cl", "8f", 0.0063, 0.3074, 0.9918], ["Cl", "8f", 0.2484, 0.464, 0.6049]], "relaxed_in": "r²SCAN+rVV10", "starting_structure": "a calculated one from the Alexandria database"}, "values": {"electron_mass_mₑ": "over 50", "electron_masses_by_direction_mₑ": {"at 2° from [10−1]": 42, "at 10° from [101]": "over 50", "along b": "over 50"}, "electron_density_of_states_mass_mₑ": 29, "effective_density_of_conduction_states_at_300_K_per_cm3": 3.9e+21, "conduction_bottom_at": "zone-boundary point k = (0.5, 0.5, 0)", "distance_to_the_next_conduction_band_eV": 0.0, "hole_mass_mₑ": 1.7, "hole_masses_by_direction_mₑ": {"at 7° from a": 0.99, "at 7° from the normal to the ab plane": 1.9, "along b": 5.0}, "hole_density_of_states_mass_mₑ": 1.7, "effective_density_of_valence_states_at_300_K_per_cm3": 5.6e+19, "valence_top_at": "Γ", "distance_to_the_next_valence_band_eV": 0.21}, "ground_state": {"method": "r²SCAN+rVV10", "program": "dft", "energy_above_hull_meV_per_atom": 10, "magnetic_order": "none"}, "notes_on_the_results": {"notes": ["Electrons, whose edge lies at the zone-boundary point k = (0.5, 0.5, 0): 41.8 mₑ at 2° from [10−1], 51 at 10° from [101] and 110 along b, with a harmonic mean of 57. Their density-of-states mass, with all bands and valleys, is 29.0 mₑ. At the edge's own wavevector, the next band lies 0.05 eV higher. Among the states within 0.1 eV of the edge, that vertical distance falls to zero.", "HSE06 puts the conduction bottom near k = (0.1, 0, −0.36), so the electrons' masses may differ from these.", "A check of the slopes at some points suggests that the interpolation makes the electrons about 12% too heavy.", "The remaining notes are on the crystal's structure and ground state.", "Learned potentials relaxed some other structures of this formula and put them higher, and DFT didn't calculate them, so one may still be lower."], "on_the_method": {"known_error": "We have no test on bands as narrow as its electrons', whose masses depend strongly on the functional, and whose real carriers often hop as small polarons, while in our tests the holes' masses of nine semiconductors were 13% off HSE06's."}}, "run_times": {"this_property": ["r²SCAN+rVV10 single point with band energies, 5 runs (14 atoms, 36 k-points): from 6 s (bands at 111 k-points) to 25 s (bands at 320 k-points) on 16 vCPUs, summing to 76 s.", "r²SCAN+rVV10 single point with band energies (14 atoms, 36 k-points, bands at 1 k-point): 7 s on 4 vCPUs (AMD EPYC).", "BoltzTraP2, band interpolation and Boltzmann transport (14 atoms, 20 bands, 378 irreducible k-points): 11 s on 4 vCPUs (AMD EPYC).", "Together these used 21 vCPU-minutes."]}}